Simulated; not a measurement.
{"formula": "Cs2ZnCl4", "space_group": "Pnma", "property": "surface energy and band edges", "of": {"face": "(0 0 1)", "termination": "Cs, with 2 Cl at 0.19 Å beneath it as cut"}, "method": {"name": "r²SCAN+rVV10 on a slab, with HSE06 for the band edges that are marked so", "program": "dft", "known_error": "In our tests on ten faces, ionisation energies were on average 0.4 eV off in HSE06 and 0.8 in r²SCAN, and up to 1.1 and 1.7 too low (MgO), and seven faces' affinities 0.3 and 0.4 eV off on average, and up to 0.9 and 1.2; the surface energy is untested."}, "notes": ["The band edges are the crystal's own, and leave out the face's states in the gap.", "The cut breaks 17.0 Cs–Cl (3.44 to 4.04 Å) bonds per nm², for the two new faces together.", "The slab is bare and stoichiometric. A learned potential (PET-OMat) chose its cut and starting positions, from which r²SCAN+rVV10 relaxed it, with its middle held. A reconstruction may have been missed.", "The remaining notes are on the crystal's structure and ground state.", "The gap of a halide in r²SCAN+rVV10 is typically 25 to 35% too narrow, by our tests."], "caution": "The crystal's structure or ground state is in some doubt; see the notes after the results.", "values": {"surface_energy_J_per_m2": 0.18, "ionisation_energy_eV": 6.53, "electron_affinity_eV": 1.2, "ionisation_energy_hse06_eV": 7.13, "electron_affinity_hse06_eV": 0.96, "gap_at_face_eV": 5.17, "filled_surface_states_above_valence_top_eV": 0.16, "tensile_surface_stress_averaged_over_directions_N_per_m": 0.1, "outer_atoms_move_out_from_slab_middle_A": {"Cs": 0.05}}, "structure": {"cell": {"a": 9.736, "b": 7.266, "c": 12.682}, "sites": [["Cs", "4c", 0.0255, 0.25, 0.1695], ["Cs", "4c", 0.3592, 0.25, 0.8978], ["Zn", "4c", 0.2613, 0.25, 0.5793], ["Cl", "4c", 0.1891, 0.25, 0.41], ["Cl", "4c", 0.4914, 0.25, 0.6046], ["Cl", "8d", 0.1699, -0.0028, 0.6544]], "relaxed_in": "r²SCAN+rVV10", "starting_structure": "a calculated one from the Materials Project", "slab": {"atoms": 56, "thickness_A": 25.4, "surface_cell": {"a": 7.27, "b": 9.74, "gamma": 90.0}}}, "ground_state": {"method": "r²SCAN+rVV10", "program": "dft", "energy_above_hull_meV_per_atom": 0, "magnetic_order": "none"}, "notes_on_the_results": {"notes": ["The remaining notes are on the crystal's structure and ground state.", "Learned potentials relaxed some other structures of this formula and put them higher, and DFT didn't calculate them, so one may still be lower."]}, "run_times": {"this_property": ["The learned potential PET-OMat, first guess at the structure, which DFT may not use (28 atoms): 10 s on 4 vCPUs (Intel Xeon).", "The learned potential PET-OMat, screening and relaxations of candidate slabs, 3 runs (at most 128 atoms): from 1.8 min (1 face) to 8.4 min (13 faces) on 16 vCPUs (Intel Xeon), summing to 12 min.", "r²SCAN+rVV10 relaxation in a fixed cell, 8 runs (cell with vacuum): from 16 s (28 atoms, 6 k-points, 4 steps) to 83 s (84 atoms, 6 k-points, 5 steps) on 16 vCPUs, summing to 6.7 min.", "r²SCAN+rVV10 single point, 12 runs: from 12 s (28 atoms, 24 k-points) to 64 s (84 atoms, 6 k-points, cell with vacuum) on 16 vCPUs, summing to 5.8 min.", "r²SCAN+rVV10 single point, 3 runs (28 atoms): from 21 s (18 k-points) to 38 s (4 k-points, cell with vacuum) on 4 vCPUs (AMD EPYC), summing to 81 s.", "r²SCAN+rVV10 single point with band energies, 4 runs (cell with vacuum): from 66 s (56 atoms, 9 k-points, bands at 14 k-points) to 2.6 min (84 atoms, 6 k-points, bands at 14 k-points) on 16 vCPUs (AMD EPYC), summing to 6.8 min.", "r²SCAN+rVV10 single point with band energies, 2 runs (28 atoms, bands at 1 k-point): 18 s (8 k-points) and 22 s (12 k-points) on 4 vCPUs (Intel Xeon).", "HSE06 single point (28 atoms, 8 k-points): 19 s on 32 vCPUs (Intel Xeon).", "HSE06 single point, 4 runs (cell with vacuum): from 41 s (28 atoms, 4 k-points) to 1.7 min (56 atoms, 2 k-points) on 16 vCPUs (AMD EPYC), summing to 4.8 min.", "Together these used 10 vCPU-hours.", "These runs were for 4 cuts of its faces together."]}}